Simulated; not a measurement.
{"material": "A free film of monoclinic (P2₁/c) ZrO2 with (111) faces, 5 layers of cations thick, at its crystal's own lattice, with 1 × (HF taken up) on each face of the cell", "series": ["A free film of monoclinic (P2₁/c) ZrO2 with (111) faces, 5 layers of cations thick, at its crystal's own lattice, with both faces ended alike. What changes is the ending.", "A free film of a compound in the phase monoclinic (P2₁/c) with (111) faces, 5 layers of cations thick, at its crystal's own lattice, with 1 × (HF taken up) on each face of the cell. What changes is the compound.", "A free film of ZrO2 with faces that come from the fluorite cube's {111}, 5 layers of cations thick, at its crystal's own lattice, with 1 × (HF taken up) on each face of the cell. What changes is the phase and its face.", "A free film of monoclinic (P2₁/c) ZrO2 with (111) faces, 5 layers of cations thick, at its crystal's own lattice, with n × (HF taken up) on each face of the cell. What changes is the number n."], "method": "Plane-wave PAW DFT in VASP 6.6.1, with static nuclei and a 600 eV cutoff, on a neutral periodic film of Zr20O40F2H2 with 14 Å of vacuum and a dipole correction. It was cut from the crystal's r²SCAN+rVV10 structure (indexed on a cell of 5.130, 5.234 and 5.291 Å at 90.0°, 99.1° and 90.0°), with a face of 7.328 × 7.442 Å at 115.0°. Energies are on a 1×2 k-mesh that is shifted off Γ. Levels are on a 2×2 one with Γ, which can miss a band's edge, and so are HSE06's energies, as differences from r²SCAN+rVV10's. One-shot HSE06 is HSE06's energy and levels on r²SCAN+rVV10's orbitals, without self-consistency. There is no vibrational energy, substrate or electrode. The learned potential PET-MAD, with an electrostatic term of ours, relaxed 423 arrangements of a face on 1 cut of the crystal, with the inside held, and then 48 whole films. With its steps, r²SCAN+rVV10 relaxed 3 structures, and this is the lowest that keeps the phase. The others ended +0.17 and +0.27 eV from it. No larger cell was searched, and no other phase unless the film fell into it. Every atom was free, with no symmetry. The other functionals' values are single points on that structure and on its crystal's. By our own marks, a film keeps its phase if at most a twentieth of its middle layers' bonds break, as few are new, and as vectors they lie within 0.42 Å of the crystal's on average. A bond that moves by over 1.2 Å counts as broken.", "known_errors": ["We have no measured energy for this sort of ending.", "The crystals' ionisation energies in HSE06, one-shot or self-consistent, against 9 from photoemission on oxides and GaN: 7% off on average (our mark is 10%), and 3 are too large in size; the changes between them are 71% off (mark 50%), and 24 of 27 go the right way. This missed our marks.", "A search with twice the effort, from another seed, found a lower form, by over 0.02 J/m², in 3 of 34 films with an ending or moved ions that keep their phase. The largest gain was 0.09 J/m², or 8% of their mean surface energy.", "The records give the forms so found, but a film with no such start may have missed as much.", "With hydrogen on the faces, the levels depend on which of several nearly tied arrangements is lowest. In 33 of our first 94 watered films with several forms, those within 0.1 eV of each other differed by over 0.5 eV in the vacuum's step, and by up to 1.9 eV, or 30% of an ionisation energy.", "In PBEsol, Quantum ESPRESSO's energies for each area differ from VASP's by 1.1% on average, in 82 of our bare films.", "On average over the 319 of our bare ZrO2 films that had both, one-shot HSE06 differs from self-consistent HSE06 by 0.2% in the energy for each area, +0.05 eV (+0.6%) in the ionisation energy and +0.12 eV (+2.4%) in the gap."], "thickness_at_the_crystal's_density_nm": 1.42, "r²SCAN+rVV10_phase": "Of the 56 bonds that its middle has as cut, it has broken 0, and it has made 0 new. As vectors they lie 0.07 Å from the crystal's. The coordination there is 6.7. So it keeps its phase.", "energies": {"about": "The film's energy over that of its crystal and the gases, for the area of its two faces, so it's their mean. The cell takes up 2 HF, as free molecules at 0 K.", "surface_energy_J_per_m2": {"r²SCAN+rVV10": 0.827, "r²SCAN": 0.636, "PBEsol": 0.617, "LDA": 0.738, "one-shot HSE06": 0.588, "spread_as_percent_of_the_main_value": 29}, "the_compound's_usual_phase": "monoclinic (P2₁/c)", "the_film's_energy_over_that_phase's_crystal_and_the_gases_meV_per_cation": {"r²SCAN+rVV10": 255.1, "r²SCAN": 196.2, "PBEsol": 190.4, "LDA": 227.7, "one-shot HSE06": 181.3}, "coverage": "2.02 × (HF taken up) per nm²", "energy_of_the_change_from_the_bare_film_eV": {"for": "each (HF taken up)", "r²SCAN+rVV10": -2.273, "r²SCAN": -2.172, "PBEsol": -2.053, "LDA": -2.408, "one-shot HSE06": -2.019, "methods_agree_on_the_sign": "yes"}}, "r²SCAN+rVV10_stress": {"about": "The film's stress beyond its crystal's, as the mean of its two faces. It's positive where a face would shrink, and x is along the cell's first axis.", "surface_stress_N_per_m": {"xx": 4.08, "yy": 1.12, "xy": -0.8}}, "levels_eV": {"the_top's_vacuum_over_the_bottom's": {"r²SCAN+rVV10": 0.0, "r²SCAN": 0.0, "PBEsol": 0.0, "LDA": 0.0}, "about_the_edges": "Against the vacuum beside each face. The film's own edges are its last filled and first empty levels, wherever in the film they lie. The crystal's edges are those of the bulk, placed by the mean potential at the middle layers' cations, so they leave out surface states and confinement.", "the_film's_own_edges": {"r²SCAN+rVV10": {"top": {"ionisation_energy": 7.6, "electron_affinity": 3.31}, "bottom": {"ionisation_energy": 7.6, "electron_affinity": 3.31}, "gap": 4.29}, "one-shot HSE06": {"top": {"ionisation_energy": 8.33, "electron_affinity": 2.86}, "bottom": {"ionisation_energy": 8.33, "electron_affinity": 2.86}, "gap": 5.47}}, "the_crystal's_edges": {"r²SCAN+rVV10": {"top": {"ionisation_energy": 7.65, "electron_affinity": 3.5}, "bottom": {"ionisation_energy": 7.65, "electron_affinity": 3.5}, "gap": 4.15}, "one-shot HSE06": {"top": {"ionisation_energy": 8.38, "electron_affinity": 3.07}, "bottom": {"ionisation_energy": 8.38, "electron_affinity": 3.07}, "gap": 5.31}}, "change_in_the_crystal's_ionisation_energy_from_the_bare_film_as_the_faces'_mean": {"r²SCAN+rVV10": 0.45, "one-shot HSE06": 0.45, "methods_agree_on_the_sign": "yes"}}, "r²SCAN+rVV10_structure": {"about": "Coordinations are Hoppe's effective ones, with their weighted bond lengths. An anion's charge is Bader's, with its hydrogens'. A face's anions are those down to 1.2 Å under its outer layer of cations.", "space_group_within_0.05_A": "P-1", "its_cut_leaves_two_like_faces": true, "the_crystal": {"coordination": 6.7, "bond_A": 2.143, "bader_charge_e": 2.67, "anions": ["4 O on 3 cations at 2.10 Å, -1.31 e", "4 O on 4 cations at 2.21 Å, -1.36 e"]}, "layers_of_cations_from_the_top": {"coordination": [5.8, 6.6, 6.7, 6.6, 5.8], "bond_A": [2.12, 2.137, 2.141, 2.137, 2.12], "bader_charge_e": [2.66, 2.67, 2.67, 2.67, 2.66]}, "spacings_between_them_A": [2.845, 2.85, 2.85, 2.845], "their_changes_from_the_crystal's_percent": [0.3, 0.4, 0.4, 0.2], "each_face's_anions_and_any_foreign_ones_inside": {"top": ["1 F on 1 cation at 1.98 Å, -0.74 e", "1 O on 2 cations at 2.02 Å, -1.28 e", "4 O on 3 cations at 2.15 Å, -1.32 e", "2 O on 4 cations at 2.21 Å, -1.35 e", "1 OH on 2 cations at 2.15 Å, -0.67 e"], "bottom": ["1 F on 1 cation at 1.98 Å, -0.74 e", "1 O on 2 cations at 2.02 Å, -1.28 e", "4 O on 3 cations at 2.15 Å, -1.32 e", "2 O on 4 cations at 2.21 Å, -1.35 e", "1 OH on 2 cations at 2.15 Å, -0.67 e"]}, "cell_A": [[7.328, 0.0, 0.0], [-3.15, 6.743, 0.0], [0.0, 0.0, 28.9]], "fractional_positions": {"F": "0.7170 0.4661 0.7576; 0.8449 0.6859 0.2424", "H": "0.4744 0.3101 0.7526; 0.0874 0.8416 0.2474", "O": "0.3419 0.2474 0.7375; 0.9919 0.3360 0.7252; 0.5287 0.9708 0.7231; 0.9622 0.8541 0.7158; 0.1799 0.6717 0.6811; 0.5761 0.5396 0.6765; 0.1340 0.1664 0.6621; 0.7559 0.2666 0.6578; 0.7134 0.9136 0.6383; 0.3473 0.0005 0.6303; 0.8972 0.6474 0.6242; 0.2979 0.4991 0.6167; 0.5339 0.3315 0.5807; 0.9408 0.1838 0.5738; 0.4880 0.8256 0.5669; 0.1352 0.9243 0.5571; 0.0589 0.5621 0.5404; 0.7137 0.6668 0.5334; 0.2601 0.3137 0.5233; 0.6634 0.1614 0.5181; 0.8985 0.9905 0.4819; 0.3017 0.8382 0.4767; 0.8481 0.4851 0.4666; 0.5028 0.5898 0.4596; 0.4265 0.2276 0.4429; 0.0737 0.3263 0.4331; 0.6209 0.9681 0.4262; 0.0279 0.8203 0.4193; 0.2639 0.6527 0.3833; 0.6645 0.5043 0.3758; 0.2145 0.1513 0.3697; 0.8484 0.2382 0.3617; 0.8057 0.8851 0.3423; 0.4278 0.9855 0.3379; 0.9857 0.6122 0.3235; 0.3819 0.4801 0.3189; 0.5996 0.2978 0.2842; 0.0331 0.1809 0.2769; 0.5699 0.8159 0.2748; 0.2199 0.9043 0.2625", "Zr": "0.8097 0.0523 0.7008; 0.2696 0.9819 0.6997; 0.8551 0.5338 0.6968; 0.2711 0.4392 0.6910; 0.6245 0.6462 0.6062; 0.1791 0.7103 0.6007; 0.6563 0.1206 0.5964; 0.2130 0.1841 0.5911; 0.9838 0.3046 0.5041; 0.5496 0.3778 0.5036; 0.0122 0.7741 0.4964; 0.5780 0.8473 0.4959; 0.3487 0.9677 0.4089; 0.9054 0.0312 0.4036; 0.3827 0.4415 0.3993; 0.9373 0.5057 0.3938; 0.2907 0.7126 0.3090; 0.7068 0.6180 0.3032; 0.2923 0.1699 0.3003; 0.7521 0.0995 0.2992"}}, "run_times": ["a crystal's r²SCAN+rVV10 relaxation in VASP, with steps from PET-MAD (12 atoms): 274 s on 16 vCPUs (AMD EPYC).", "a search of the faces with the learned potential PET-MAD, 5 runs (60 to 64 atoms): 184 to 366 s each on 16 vCPUs (AMD EPYC, Intel Xeon).", "a film's r²SCAN+rVV10 relaxation in VASP, with steps from PET-MAD, 4 runs (60 to 64 atoms): 709 to 1,020 s each on 16 vCPUs (AMD EPYC, Intel Xeon).", "relaxations with the learned potential PET-MAD, 2 runs (60 to 64 atoms): 34 to 36 s each on 8 vCPUs (AMD EPYC, Intel Xeon).", "a film's single points in VASP, in r²SCAN+rVV10, r²SCAN, PBEsol and the LDA, with Bader's charges by critic2, 2 runs (60 to 64 atoms): 962 to 2,591 s each on 16 vCPUs (Intel Xeon).", "a film's one-shot HSE06 single point in VASP, after one in r²SCAN+rVV10 (64 atoms): 1,356 s on 32 vCPUs (AMD EPYC).", "a crystal's single points in VASP, in r²SCAN+rVV10, r²SCAN, PBEsol and the LDA, with Bader's charges by critic2 (12 atoms): 274 s on 8 vCPUs (AMD EPYC).", "a crystal's one-shot HSE06 single point in VASP, after one in r²SCAN+rVV10, 2 runs (12 atoms): 165 to 197 s each on 8 vCPUs (AMD EPYC, Intel Xeon).", "a crystal's single points in VASP, in r²SCAN+rVV10, r²SCAN, PBEsol and the LDA, with Bader's charges by critic2 (12 atoms): 179 s on 16 vCPUs (AMD EPYC).", "a film's one-shot HSE06 single point in VASP, after one in r²SCAN+rVV10 (60 atoms): 1,140 s on 16 vCPUs (AMD EPYC).", "a molecule's r²SCAN+rVV10 relaxation in VASP, and its single points in the other functionals (2 atoms): 496 s on 16 vCPUs (AMD EPYC)."]}